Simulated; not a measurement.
{"material": "β-Al₁.₂₅Ga₀.₇₅O₃/β-AlIn₀.₂₅Ga₀.₇₅O₃ on β-Ga₂O₃(010)", "family": "junctions of β-Ga₂O₃'s alloys", "design": {"substrate": "beta-Ga2O3", "face": "010", "first": "beta-Al1.25Ga0.75O3", "second": "beta-AlIn0.25Ga0.75O3"}, "junction": "β-Al₁.₂₅Ga₀.₇₅O₃/β-AlIn₀.₂₅Ga₀.₇₅O₃ on β-Ga₂O₃(010)", "structure": "β-gallia", "substrate": "β-Ga₂O₃", "face": "(010)", "method": {"program": "dft", "version": "0.2.0 for most permittivities and relaxations of superlattices", "settings": "PAW at 520 eV. Each layer is relaxed in r²SCAN as a strained bulk crystal. Its band edges are those of a dielectric-dependent hybrid, which is PBE0 with its share of exact exchange set once to the inverse of the layer's electronic permittivity in r²SCAN. r²SCAN adds the shifts from a finer k-mesh and from spin–orbit coupling. The potentials at the atoms of an r²SCAN superlattice line up the two layers, whose middles are held while the interfaces relax, and the barriers are the mean of its two interfaces'."}, "check_against_measurements": {"summary": "The barrier for electrons was compared with 10 measured junctions of β-(Al,Ga)₂O₃ on β-Ga₂O₃ (Bhuiyan et al., 2020, 2021 and 2023; Wakabayashi et al., 2018), each a valence offset from photoemission plus measured gaps, with up to 52% Al, which was rounded to eighths. Its mean error was 0.07 eV in a value and 0.12 eV in a change between two junctions, but nine of the ten come from one laboratory and are uncertain by 0.15 to 0.2 eV, and four are on (100), which isn't offered here since its calculated value depends by up to 0.2 eV on where the alloy's cell is cut. The barrier for holes, on which the type of alignment rests, failed its check, and the face's effect, alloys with In or more Al, other substrates and the gaps are unchecked.", "properties": {"barrier for electrons": {"bar": "met", "least_change_taken_as_resolved": "0.2 eV"}}, "failed": {"barrier for holes": "an error in a change of 0.133 eV, against a bar of 0.06 and 0.125 for predicting no change"}}, "warnings": "An alloy is one small ordered cell, the interfaces are undoped, and the atoms don't vibrate. Whether a layer could be grown, or would relax its strain, separate or take another structure, is untested.", "definitions": "The barrier for electrons is the second layer's conduction edge less the first's, and that for holes is the first's valence edge less the second's. Of the four methods, the last is the result, and the only one that the check against measurements speaks of. The substrate only sets the lattice in the plane. Strain is positive under tension, against a lattice that in an alloy is interpolated linearly between calculated ones.", "barriers_from_the_first_layer_into_the_second_eV": {"r²SCAN": {"electrons": -0.596, "holes": 0.122}, "HSE06": {"electrons": -0.603, "holes": 0.103}, "dielectric-dependent hybrid": {"electrons": -0.656, "holes": 0.021}, "that hybrid with spin–orbit coupling": {"electrons": -0.655, "holes": 0.021}}, "calculated_alignment": "between straddling and staggered, as one barrier is under 0.1 eV", "layers": [{"material": "β-Al₁.₂₅Ga₀.₇₅O₃", "is_an_ordered_model_of_an_alloy": true, "strains_along_the_cell_vectors_in_the_plane_percent": [2.09, 2.33], "principal_strains_in_the_plane_percent": [2.06, 2.43], "strain_along_the_growth_percent": -1.56, "mean_bonds_A": {"Al–O": 1.946, "Al–O in tetrahedra": 1.797, "Ga–O in tetrahedra": 1.852}, "electronic_permittivity_r2scan": 3.28, "share_of_exact_exchange": 0.305, "orbitals_of_the_edges_r2scan": {"valence": {"O 2p": 0.98, "Al 3p": 0.006, "Ga 4p": 0.006}, "conduction": {"O 2s": 0.295, "O 2p": 0.07, "Al 3s": 0.232, "Al 3p": 0.006, "Ga 4s": 0.376, "Ga 4p": 0.022}}, "gap_eV": {"r²SCAN": 3.914, "HSE06": 5.047, "dielectric-dependent hybrid": 6.367, "that hybrid with spin–orbit coupling": 6.367}, "structure_before_relaxing_A": {"symbols": ["O", "O", "O", "O", "O", "O", "O", "O", "O", "O", "O", "O", "Al", "Al", "Al", "Al", "Al", "Ga", "Ga", "Ga"], "cell": [[5.809, 0.0, 0.0], [-2.925066, 11.899769, 0.0], [0.0, 0.0, 2.918885]], "positions": [[0.156354, 1.963462, 0.0], [2.764431, 2.05866, 0.0], [0.04208, 5.902285, 0.0], [2.841854, 5.997484, 0.0], [0.119503, 9.841109, 0.0], [2.72758, 9.936307, 0.0], [4.304387, 0.047599, 1.459442], [1.582036, 3.891225, 1.459442], [4.190113, 3.986423, 1.459442], [-1.306179, 7.913346, 1.459442], [1.301898, 8.008545, 1.459442], [-1.420453, 11.85217, 1.459442], [2.990452, 4.045922, 0.0], [-0.106518, 7.853848, 0.0], [1.356015, 1.903963, 1.459442], [1.527919, 9.995806, 1.459442], [4.354899, 1.070979, 0.0], [-1.470965, 10.82879, 0.0], [-0.008432, 4.878905, 1.459442], [2.892366, 7.020864, 1.459442]]}, "structure_after_relaxing_A": {"symbols": ["O", "O", "O", "O", "O", "O", "O", "O", "O", "O", "O", "O", "Al", "Al", "Al", "Al", "Al", "Ga", "Ga", "Ga"], "cell": [[5.809, 0.0, 0.0], [-2.925066, 11.899769, 0.0], [0.0, 0.0, 2.911936]], "positions": [[0.163925, 1.878439, 0.0], [2.797499, 2.056325, 0.0], [0.053176, 5.965688, 0.0], [2.836162, 5.921722, 0.0], [0.130848, 9.830662, 0.0], [2.664833, 9.999186, 0.0], [4.303023, 0.070143, 1.455968], [1.584389, 3.829642, 1.455968], [4.149592, 4.006646, 1.455968], [-1.25969, 7.895209, 1.455968], [1.298085, 8.052184, 1.455968], [-1.403967, 11.906521, 1.455968], [2.960225, 4.025649, 0.0], [-0.058758, 7.851049, 0.0], [1.377301, 1.873881, 1.455968], [1.480697, 10.052212, 1.455968], [4.361417, 1.082642, 0.0], [-1.487827, 10.809181, 0.0], [-0.015688, 4.853231, 1.455968], [2.904098, 7.037479, 1.455968]]}}, {"material": "β-AlIn₀.₂₅Ga₀.₇₅O₃", "is_an_ordered_model_of_an_alloy": true, "strains_along_the_cell_vectors_in_the_plane_percent": [0.73, 0.34], "principal_strains_in_the_plane_percent": [0.07, 0.84], "strain_along_the_growth_percent": -0.52, "mean_bonds_A": {"In–O": 2.131, "Al–O": 1.952, "Ga–O in tetrahedra": 1.841, "Al–O in tetrahedra": 1.796}, "electronic_permittivity_r2scan": 3.4, "share_of_exact_exchange": 0.294, "orbitals_of_the_edges_r2scan": {"valence": {"O 2p": 0.98, "Al 3p": 0.007}, "conduction": {"O 2s": 0.285, "O 2p": 0.092, "In 5s": 0.166, "Al 3s": 0.137, "Al 3p": 0.008, "Ga 4s": 0.296, "Ga 4p": 0.013}}, "gap_eV": {"r²SCAN": 3.441, "HSE06": 4.546, "dielectric-dependent hybrid": 5.732, "that hybrid with spin–orbit coupling": 5.733}, "structure_before_relaxing_A": {"symbols": ["O", "O", "O", "O", "O", "O", "O", "O", "O", "O", "O", "O", "In", "Al", "Al", "Al", "Ga", "Al", "Ga", "Ga"], "cell": [[5.809, 0.0, 0.0], [-2.925066, 11.899769, 0.0], [0.0, 0.0, 3.012804]], "positions": [[0.156354, 1.963462, 0.0], [2.764431, 2.05866, 0.0], [0.04208, 5.902285, 0.0], [2.841854, 5.997484, 0.0], [0.119503, 9.841109, 0.0], [2.72758, 9.936307, 0.0], [4.304387, 0.047599, 1.506402], [1.582036, 3.891225, 1.506402], [4.190113, 3.986423, 1.506402], [-1.306179, 7.913346, 1.506402], [1.301898, 8.008545, 1.506402], [-1.420453, 11.85217, 1.506402], [2.990452, 4.045922, 0.0], [-0.106518, 7.853848, 0.0], [1.356015, 1.903963, 1.506402], [1.527919, 9.995806, 1.506402], [4.354899, 1.070979, 0.0], [-1.470965, 10.82879, 0.0], [-0.008432, 4.878905, 1.506402], [2.892366, 7.020864, 1.506402]]}, "structure_after_relaxing_A": {"symbols": ["O", "O", "O", "O", "O", "O", "O", "O", "O", "O", "O", "O", "In", "Al", "Al", "Al", "Ga", "Al", "Ga", "Ga"], "cell": [[5.809, 0.0, 0.0], [-2.925066, 11.899769, 0.0], [0.0, 0.0, 3.005435]], "positions": [[0.178785, 1.755214, -0.0], [2.671347, 1.874483, 0.0], [0.100165, 6.05882, -0.0], [2.87577, 6.191707, -0.0], [0.088729, 9.864299, 0.0], [2.702485, 9.982857, 0.0], [4.273405, -0.05353, 1.502718], [1.440109, 3.761839, 1.502718], [4.373211, 3.946846, 1.502718], [-1.20286, 7.980113, 1.502718], [1.291338, 8.136985, 1.502718], [-1.465114, 11.731685, 1.502718], [2.954364, 4.066224, 0.0], [-0.051966, 7.949889, -0.0], [1.311528, 1.721195, 1.502718], [1.49962, 10.028781, 1.502718], [4.322254, 0.987859, 0.0], [-1.497701, 10.780213, 0.0], [0.039388, 4.991616, 1.502718], [2.934486, 7.240595, 1.502718]]}}], "superlattice": {"thicknesses_A": {"β-Al₁.₂₅Ga₀.₇₅O₃": 10.2, "β-AlIn₀.₂₅Ga₀.₇₅O₃": 10.5}, "atoms_held": [2, 5, 9, 12, 16, 19, 22, 25, 29, 32, 36, 39, 44, 47, 50, 53, 58, 61, 64, 67, 71, 74, 78, 81, 85, 88, 93, 96, 100, 103, 107, 110, 113, 116, 121, 124, 127, 130, 135, 138], "structure_before_relaxing_A": {"symbols": ["O", "O", "O", "O", "O", "O", "O", "O", "O", "O", "O", "O", "O", "O", "O", "O", "O", "O", "O", "O", "O", "O", "O", "O", "O", "O", "O", "O", "O", "O", "O", "O", "O", "O", "O", "O", "O", "O", "O", "O", "O", "O", "Al", "Al", "Al", "Al", "Al", "Al", "Al", "Al", "Al", "Al", "Al", "Al", "Al", "Al", "Al", "Al", "Al", "Al", "Ga", "Ga", "Ga", "Ga", "Ga", "Ga", "Ga", "Ga", "Ga", "Ga", "O", "O", "O", "O", "O", "O", "O", "O", "O", "O", "O", "O", "O", "O", "O", "O", "O", "O", "O", "O", "O", "O", "O", "O", "O", "O", "O", "O", "O", "O", "O", "O", "O", "O", "O", "O", "O", "O", "O", "O", "O", "O", "In", "In", "In", "Al", "Al", "Al", "Al", "Al", "Al", "Al", "Al", "Al", "Al", "Al", "Ga", "Ga", "Ga", "Al", "Al", "Al", "Al", "Ga", "Ga", "Ga", "Ga", "Ga", "Ga", "Ga"], "cell": [[5.809, 0.0, 0.0], [-2.925066, 11.899769, 0.0], [0.0, 0.0, 20.710798]], "positions": [[0.163925, 1.878439, 0.0], [0.163925, 1.878439, 2.911936], [0.163925, 1.878439, 5.823872], [0.163925, 1.878439, 8.735808], [2.797499, 2.056325, 2.911936], [2.797499, 2.056325, 5.823872], [2.797499, 2.056325, 8.735808], [0.053176, 5.965688, 0.0], [0.053176, 5.965688, 2.911936], [0.053176, 5.965688, 5.823872], [0.053176, 5.965688, 8.735808], [2.836162, 5.921722, 2.911936], [2.836162, 5.921722, 5.823872], [2.836162, 5.921722, 8.735808], [0.130848, 9.830662, 0.0], [0.130848, 9.830662, 2.911936], [0.130848, 9.830662, 5.823872], [0.130848, 9.830662, 8.735808], [2.664833, 9.999186, 2.911936], [2.664833, 9.999186, 5.823872], [2.664833, 9.999186, 8.735808], [4.303023, 0.070143, 1.455968], [4.303023, 0.070143, 4.367904], [4.303023, 0.070143, 7.27984], [1.584389, 3.829642, 1.455968], [1.584389, 3.829642, 4.367904], [1.584389, 3.829642, 7.27984], [1.584389, 3.829642, 10.191776], [4.149592, 4.006646, 1.455968], [4.149592, 4.006646, 4.367904], [4.149592, 4.006646, 7.27984], [-1.25969, 7.895209, 1.455968], [-1.25969, 7.895209, 4.367904], [-1.25969, 7.895209, 7.27984], [-1.25969, 7.895209, 10.191776], [1.298085, 8.052184, 1.455968], [1.298085, 8.052184, 4.367904], [1.298085, 8.052184, 7.27984], [1.521099, 0.006752, 1.455968], [1.521099, 0.006752, 4.367904], [1.521099, 0.006752, 7.27984], [1.521099, 0.006752, 10.191776], [2.960225, 4.025649, 0.0], [2.960225, 4.025649, 2.911936], [2.960225, 4.025649, 5.823872], [2.960225, 4.025649, 8.735808], [-0.058758, 7.851049, 2.911936], [-0.058758, 7.851049, 5.823872], [-0.058758, 7.851049, 8.735808], [1.377301, 1.873881, 1.455968], [1.377301, 1.873881, 4.367904], [1.377301, 1.873881, 7.27984], [1.480697, 10.052212, 1.455968], [1.480697, 10.052212, 4.367904], [1.480697, 10.052212, 7.27984], [1.480697, 10.052212, 10.191776], [4.361417, 1.082642, 0.0], [4.361417, 1.082642, 2.911936], [4.361417, 1.082642, 5.823872], [4.361417, 1.082642, 8.735808], [-1.487827, 10.809181, 2.911936], [-1.487827, 10.809181, 5.823872], [-1.487827, 10.809181, 8.735808], [-0.015688, 4.853231, 1.455968], [-0.015688, 4.853231, 4.367904], [-0.015688, 4.853231, 7.27984], [2.904098, 7.037479, 1.455968], [2.904098, 7.037479, 4.367904], [2.904098, 7.037479, 7.27984], [2.904098, 7.037479, 10.191776], [0.178785, 1.755214, 11.694493], [0.178785, 1.755214, 14.699928], [0.178785, 1.755214, 17.705363], [2.671347, 1.874483, 11.694493], [2.671347, 1.874483, 14.699928], [2.671347, 1.874483, 17.705363], [2.671347, 1.874483, -0.0], [0.100165, 6.05882, 11.694493], [0.100165, 6.05882, 14.699928], [0.100165, 6.05882, 17.705363], [2.87577, 6.191707, 11.694493], [2.87577, 6.191707, 14.699928], [2.87577, 6.191707, 17.705363], [2.87577, 6.191707, -0.0], [0.088729, 9.864299, 11.694493], [0.088729, 9.864299, 14.699928], [0.088729, 9.864299, 17.705363], [2.702485, 9.982857, 11.694493], [2.702485, 9.982857, 14.699928], [2.702485, 9.982857, 17.705363], [2.702485, 9.982857, -0.0], [1.348339, 11.846239, 10.191776], [1.348339, 11.846239, 13.197211], [1.348339, 11.846239, 16.202646], [1.348339, 11.846239, 19.208081], [1.440109, 3.761839, 13.197211], [1.440109, 3.761839, 16.202646], [1.440109, 3.761839, 19.208081], [4.373211, 3.946846, 10.191776], [4.373211, 3.946846, 13.197211], [4.373211, 3.946846, 16.202646], [4.373211, 3.946846, 19.208081], [-1.20286, 7.980113, 13.197211], [-1.20286, 7.980113, 16.202646], [-1.20286, 7.980113, 19.208081], [1.291338, 8.136985, 10.191776], [1.291338, 8.136985, 13.197211], [1.291338, 8.136985, 16.202646], [1.291338, 8.136985, 19.208081], [-1.465114, 11.731685, 13.197211], [-1.465114, 11.731685, 16.202646], [-1.465114, 11.731685, 19.208081], [2.954364, 4.066224, 11.694493], [2.954364, 4.066224, 14.699928], [2.954364, 4.066224, 17.705363], [-0.051966, 7.949889, 11.694493], [-0.051966, 7.949889, 14.699928], [-0.051966, 7.949889, 17.705363], [-0.051966, 7.949889, -0.0], [1.311528, 1.721195, 10.191776], [1.311528, 1.721195, 13.197211], [1.311528, 1.721195, 16.202646], [1.311528, 1.721195, 19.208081], [1.49962, 10.028781, 13.197211], [1.49962, 10.028781, 16.202646], [1.49962, 10.028781, 19.208081], [4.322254, 0.987859, 11.694493], [4.322254, 0.987859, 14.699928], [4.322254, 0.987859, 17.705363], [-1.497701, 10.780213, 11.694493], [-1.497701, 10.780213, 14.699928], [-1.497701, 10.780213, 17.705363], [-1.497701, 10.780213, -0.0], [0.039388, 4.991616, 10.191776], [0.039388, 4.991616, 13.197211], [0.039388, 4.991616, 16.202646], [0.039388, 4.991616, 19.208081], [2.934486, 7.240595, 13.197211], [2.934486, 7.240595, 16.202646], [2.934486, 7.240595, 19.208081]]}, "structure_after_relaxing_A": {"symbols": ["O", "O", "O", "O", "O", "O", "O", "O", "O", "O", "O", "O", "O", "O", "O", "O", "O", "O", "O", "O", "O", "O", "O", "O", "O", "O", "O", "O", "O", "O", "O", "O", "O", "O", "O", "O", "O", "O", "O", "O", "O", "O", "Al", "Al", "Al", "Al", "Al", "Al", "Al", "Al", "Al", "Al", "Al", "Al", "Al", "Al", "Al", "Al", "Al", "Al", "Ga", "Ga", "Ga", "Ga", "Ga", "Ga", "Ga", "Ga", "Ga", "Ga", "O", "O", "O", "O", "O", "O", "O", "O", "O", "O", "O", "O", "O", "O", "O", "O", "O", "O", "O", "O", "O", "O", "O", "O", "O", "O", "O", "O", "O", "O", "O", "O", "O", "O", "O", "O", "O", "O", "O", "O", "O", "O", "In", "In", "In", "Al", "Al", "Al", "Al", "Al", "Al", "Al", "Al", "Al", "Al", "Al", "Ga", "Ga", "Ga", "Al", "Al", "Al", "Al", "Ga", "Ga", "Ga", "Ga", "Ga", "Ga", "Ga"], "cell": [[5.809, 0.0, 0.0], [-2.925066, 11.899769, 0.0], [0.0, 0.0, 20.710798]], "positions": [[0.165871, 1.799168, -0.036018], [0.174594, 1.84992, 2.890618], [0.163925, 1.878439, 5.823872], [0.168535, 1.804508, 8.747373], [2.796297, 2.044654, 2.896536], [2.797499, 2.056325, 5.823872], [2.793152, 2.023458, 8.742296], [0.069179, 6.016983, -0.008907], [0.051838, 5.967581, 2.905969], [0.053176, 5.965688, 5.823872], [0.074895, 6.014467, 8.724641], [2.826522, 5.927538, 2.900253], [2.836162, 5.921722, 5.823872], [2.839628, 5.947159, 8.773412], [0.081224, 9.852778, -0.01383], [0.128045, 9.83023, 2.908711], [0.130848, 9.830662, 5.823872], [0.129086, 9.82724, 8.729361], [2.663306, 10.009427, 2.902535], [2.664833, 9.999186, 5.823872], [2.665545, 9.970486, 8.749365], [4.293781, 0.060455, 1.452839], [4.303023, 0.070143, 4.367904], [4.302739, 0.059828, 7.267585], [1.57623, 3.822553, 1.447057], [1.584389, 3.829642, 4.367904], [1.582632, 3.827139, 7.273117], [1.521978, 3.793572, 10.070409], [4.142368, 4.020117, 1.472129], [4.149592, 4.006646, 4.367904], [4.150762, 4.015051, 7.251808], [-1.268196, 7.896854, 1.445044], [-1.25969, 7.895209, 4.367904], [-1.264702, 7.897719, 7.27796], [-1.236272, 7.936865, 10.205624], [1.29946, 8.072336, 1.43082], [1.298085, 8.052184, 4.367904], [1.299628, 8.055365, 7.278974], [1.514958, -0.053311, 1.361544], [1.521099, 0.006752, 4.367904], [1.521532, -0.014746, 7.301924], [1.483697, -0.08244, 10.297574], [2.947628, 4.016814, 0.033806], [2.954327, 4.024812, 2.917199], [2.960225, 4.025649, 5.823872], [2.953572, 4.017029, 8.681632], [-0.065568, 7.86145, 2.905937], [-0.058758, 7.851049, 5.823872], [-0.060017, 7.886402, 8.731496], [1.377303, 1.830343, 1.425633], [1.377301, 1.873881, 4.367904], [1.375424, 1.847883, 7.288553], [1.489252, 10.054465, 1.427323], [1.480697, 10.052212, 4.367904], [1.482786, 10.048521, 7.283978], [1.485888, 10.035693, 10.228983], [4.350308, 1.052068, -0.013638], [4.362638, 1.070622, 2.906322], [4.361417, 1.082642, 5.823872], [4.352653, 1.056354, 8.728106], [-1.486421, 10.820719, 2.883326], [-1.487827, 10.809181, 5.823872], [-1.493179, 10.794758, 8.775738], [-0.020733, 4.872409, 1.434617], [-0.015688, 4.853231, 4.367904], [-0.016421, 4.868226, 7.289101], [2.896109, 7.036098, 1.43447], [2.904098, 7.037479, 4.367904], [2.901763, 7.03677, 7.285567], [2.91483, 7.134847, 10.190927], [0.172271, 1.826168, 11.703542], [0.178785, 1.755214, 14.699928], [0.176406, 1.795814, 17.712509], [2.682196, 1.899812, 11.713704], [2.671347, 1.874483, 14.699928], [2.678628, 1.883844, 17.698879], [2.789582, 2.019678, -0.030383], [0.07071, 6.005423, 11.680631], [0.100165, 6.05882, 14.699928], [0.068504, 6.009778, 17.736339], [2.858588, 6.167041, 11.735791], [2.87577, 6.191707, 14.699928], [2.855436, 6.164117, 17.675207], [2.833075, 5.949187, -0.057785], [0.084521, 9.861651, 11.682849], [0.088729, 9.864299, 14.699928], [0.082974, 9.858979, 17.728264], [2.696591, 10.008259, 11.707287], [2.702485, 9.982857, 14.699928], [2.690425, 10.014872, 17.708313], [2.701851, 10.020162, -0.033251], [1.357958, 11.900004, 10.143023], [1.347942, 11.851899, 13.187478], [1.348339, 11.846239, 16.202646], [1.349987, 11.901392, 19.274534], [1.455959, 3.766045, 13.182426], [1.440109, 3.761839, 16.202646], [1.518251, 3.789002, 19.34071], [4.259667, 3.980787, 10.006366], [4.369462, 3.941468, 13.18058], [4.373211, 3.946846, 16.202646], [4.24857, 3.987564, 19.405195], [-1.201014, 7.979665, 13.194764], [-1.20286, 7.980113, 16.202646], [-1.240909, 7.934942, 19.210608], [1.29224, 8.095436, 10.22407], [1.287364, 8.13629, 13.19674], [1.291338, 8.136985, 16.202646], [1.294018, 8.107889, 19.206939], [-1.465508, 11.747498, 13.215959], [-1.465114, 11.731685, 16.202646], [-1.444931, 11.772048, 19.176609], [2.978862, 4.067459, 11.645986], [2.954364, 4.066224, 14.699928], [2.973134, 4.055334, 17.7533], [-0.057753, 7.915939, 11.688254], [-0.051966, 7.949889, 14.699928], [-0.062883, 7.922435, 17.724271], [-0.068579, 7.897834, -0.015717], [1.342063, 1.794589, 10.214393], [1.318483, 1.747049, 13.203721], [1.311528, 1.721195, 16.202646], [1.341505, 1.772367, 19.21057], [1.497731, 10.029952, 13.202373], [1.49962, 10.028781, 16.202646], [1.493722, 10.040862, 19.202792], [4.3347, 0.999215, 11.684334], [4.322254, 0.987859, 14.699928], [4.33223, 0.980263, 17.721705], [-1.496623, 10.788903, 11.732359], [-1.497701, 10.780213, 14.699928], [-1.498205, 10.787697, 17.700032], [-1.493147, 10.799468, -0.058975], [0.016774, 4.915385, 10.183155], [0.044342, 4.976129, 13.205319], [0.039388, 4.991616, 16.202646], [0.013446, 4.91666, 19.240088], [2.933624, 7.242339, 13.205758], [2.934486, 7.240595, 16.202646], [2.910371, 7.126417, 19.227103]]}}, "run_times": ["r²SCAN relaxation of a strained layer in the DFT code (20 atoms): 55 s on 16 vCPUs (AMD EPYC).", "r²SCAN bands and permittivity of a strained layer in the DFT code (20 atoms): 262 s on 16 vCPUs (AMD EPYC).", "r²SCAN, HSE06, dielectric-dependent hybrid and spin–orbit levels of a strained layer in the DFT code (20 atoms): 74 s on 16 vCPUs (AMD EPYC).", "r²SCAN relaxation of a strained layer in the DFT code (20 atoms): 32 s on 16 vCPUs (AMD EPYC).", "r²SCAN bands and permittivity of a strained layer in the DFT code (20 atoms): 92 s on 16 vCPUs (AMD EPYC).", "r²SCAN, HSE06, dielectric-dependent hybrid and spin–orbit levels of a strained layer in the DFT code (20 atoms): 115 s on 16 vCPUs (Intel Xeon).", "r²SCAN relaxation of the superlattice (140 atoms): 82 s on 16 vCPUs (AMD EPYC)."]}